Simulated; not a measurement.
{"formula": "CsBa2UO5", "space_group": "Immm", "property": "electric field gradients and quadrupole couplings", "method": {"name": "r²SCAN+U (U = 1 eV on uranium)", "program": "dft", "known_error": "In our tests on 74 crystals, none a known magnet or with a U, 83 quadrupole couplings lay typically 10% from the measured ones, but small ones can be far off, and in four salts with nearly degenerate d orbitals Fe's Mössbauer splittings were mostly 1.6 to 3 times too large."}, "notes": ["The gradients are for atoms at rest. Vzz is the tensor's principal value of largest size. A coupling is the size of eQVzz/h, for the isotope's tabulated quadrupole moment Q (Stone, IAEA, INDC(NDS)-0833, 2021). A site's number counts its element's sites in the structure's order.", "Spin–orbit coupling is left out, which can move the gradients at and beside U. In our tests it moved some heavy elements' by next to nothing, and Bi's in Bi₂Se₃ by over half.", "The gradients are those of the magnetic state, whose order, uneven filling of the orbitals or slight distortion can give a site a gradient or an asymmetry that the structure's symmetry forbids. Where it makes a site's atoms differ, the largest is given. An NQR line leaves out the hyperfine field of that order, which would split it.", "The remaining notes are on the crystal's structure and ground state.", "The ground state's moments on uranium are the spins alone, without the orbital moments that spin–orbit coupling brings. The real moments on uranium, and their order, may be quite different, or they may vanish.", "In our tests on UO₂, CeO₂ and CeF₃, the gap in r²SCAN+U was about 1 to 3 eV too narrow (against the measured gaps in Chen and Kaltsoyannis, J. Phys. Chem. C 126, 11426, 2022; Lukens et al., Chemical Science, 2023; and Itoh et al., Journal of Luminescence, 2009).", "With spin–orbit coupling a gap in r²SCAN+U is usually too narrow, so it needn't be nearer the real one than the gap without.", "r²SCAN+U can choose the wrong magnetic order, or give one to a crystal that really has none."], "caution": "The crystal's structure or ground state is in some doubt; see the notes after the results.", "structure": {"cell": {"a": 4.435, "b": 6.722, "c": 12.256}, "sites": [["Cs", "2a", 0, 0, 0], ["Ba", "4j", 0.5, 0, 0.2735], ["U", "2c", 0.5, 0.5, 0], ["O", "2d", 0.5, 0, 0.5], ["O", "8l", 0, 0.2115, 0.3689]], "relaxed_in": "r²SCAN+U (U = 1 eV on uranium)", "starting_structure": "a calculated one from the Alexandria database"}, "values": {"sites": {"Cs": {"Vzz_1e21_V_per_m2": 16.0, "asymmetry": 0.28, "isotope": "133Cs", "quadrupole_coupling_size_MHz": 1.33, "highest_NQR_line_MHz": 0.282}, "Ba": {"Vzz_1e21_V_per_m2": 9.79, "asymmetry": 0.29, "isotope": "137Ba", "quadrupole_coupling_size_MHz": 55.9, "highest_NQR_line_MHz": 28.3}, "U": {"Vzz_1e21_V_per_m2": null}, "O1": {"Vzz_1e21_V_per_m2": 0.34, "asymmetry": 0.04, "Vzz_axis": "along a (towards a neighbouring U)", "isotope": "17O", "quadrupole_coupling_size_MHz": 0.212, "highest_NQR_line_MHz": 0.064}, "O2": {"Vzz_1e21_V_per_m2": 1.15, "asymmetry": 0.72, "Vzz_axis": "along a", "isotope": "17O", "quadrupole_coupling_size_MHz": 0.71, "highest_NQR_line_MHz": 0.197}}}, "ground_state": {"method": "r²SCAN+U", "program": "dft", "energy_above_hull_meV_per_atom": 0, "magnetic_order": "antiferromagnetic"}, "notes_on_the_results": {"notes": ["In 10²¹ V/m², Vzz comes out as −28.4 (asymmetry 0.45) at U. That isn't given as a value, since the f shell may be partly filled, and this calculation can't be relied on for which of its orbitals are filled.", "By Löwdin's projections, O1's p orbital along the axis of Vzz holds 1.56 electrons, and the two across it 1.64 each on average; O2's p orbital along the axis of Vzz holds 1.63 electrons, and the two across it 1.62 each on average. These counts move charge from anions to cations, so they compare only between sites with like neighbours, and to about 0.03 electron. In our tests an imbalance of under 0.2 electron followed the gradient poorly.", "The remaining notes are on the crystal's structure and ground state.", "One compound that might be among its lowest competing phases, Ba₁₇U₁₁O₄₂ (from the Materials Project, space group P-1, with 70 atoms in its primitive cell), went uncalculated, so the energy above the hull may be too low.", "The electrons with a U may settle in several states, and this is the lowest that a search found in this cell."]}, "run_times": {"this_property": ["r²SCAN+U single point with electric field gradients (18 atoms, 96 k-points, spin-polarised): 35 s on 16 vCPUs (Intel Xeon).", "r²SCAN+U single point (18 atoms, 96 k-points, spin-polarised): 28 s on 16 vCPUs (Intel Xeon).", "Together these used 17 vCPU-minutes."]}}